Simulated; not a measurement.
{"formula": "Cr5O8", "space_group": "C2/m", "property": "relaxed structure and formation energy", "method": {"name": "r²SCAN+U (U = 1 eV on Cr)", "program": "dft", "known_error": "On oxides and halides with a U in our tests, it missed measured formation enthalpies by 0.03 eV per atom and volumes by 1% on average. Its competing phases and elements may have used any of our builds. Put on one zero, their energies agreed within 0.13 meV per atom in nine of ten, but about one magnetic run in fifty ended in another state."}, "notes": ["The hull is built from a list of measured and predicted phases of these elements, in the same method. Most of those were relaxed by a learned potential and then loosely by DFT, which in a few left the potential's cell as it was.", "The energies of the metals with a U, and of O₂, F₂ and Cl₂, each have a shift that is fitted to measured formation enthalpies.", "The states at the Fermi level are averaged over about 0.1 eV.", "A label such as Cr1 counts that element's sites, in the structure's order.", "The formation energy is relative to Cr's fitted energy and O₂'s fitted energy.", "r²SCAN+U can choose the wrong magnetic order, or give one to a crystal that really has none."], "caution": "Some of these results are doubtful; see the notes after them.", "values": {"formation_energy_eV_per_atom": -2.226, "energy_above_hull_meV_per_atom": 80, "band_gap_eV": 0.0, "states_at_fermi_level_per_eV_per_atom": 0.42, "unenhanced_sommerfeld_coefficient_mJ_per_K2_per_mol_of_atoms": 1.0, "density_g_per_cm3": 5.04, "volume_Å3_per_atom": 9.83, "magnetic_order": "ferrimagnetic", "kind_of_order_is_decided_in_this_method": true, "net_moment_μB_per_formula_unit": 8.0, "dimensions_of_bonding": 3, "is_polar": false, "nearest_neighbours_Å": {"Cr–O": 1.86}, "neighbours": {"Cr1": "6 O (2 at 1.91 and 4 at 1.98 Å) and 2 Cr at 2.54 Å [CrO₆ octahedron, angles 87 to 93°]", "Cr2": "6 O (2 at 1.91, 2 at 1.99 and 2 at 2.03 Å) [CrO₆ octahedron, angles 81 to 97°]", "Cr3": "6 O at 1.86 to 2.19 Å and 1 Cr at 2.54 Å [CrO₆ octahedron, uneven bonds, angles 80 to 106°]", "O1": "4 Cr (1 at 1.91, 2 at 1.99 and 1 at 2.19 Å)", "O2": "3 Cr (1 at 1.86 and 2 at 1.91 Å)", "O3": "4 Cr (1 at 1.96, 1 at 1.98 and 2 at 2.03 Å)"}, "lowest_mixture_of_other_formulas": [{"formula": "Cr2O3", "space_group": "R-3c", "share_of_atoms": 0.769, "formation_energy_eV_per_atom": -2.375, "structure_is_from": "the Materials Project"}, {"formula": "CrO2", "space_group": "P4_2/mnm", "share_of_atoms": 0.231, "formation_energy_eV_per_atom": -2.077, "structure_is_from": "the Materials Project"}], "energy_above_that_mixture_meV_per_atom": 80}, "structure": {"cell": {"a": 9.177, "b": 5.837, "c": 4.773, "beta": 89.57}, "sites": [["Cr", "2a", 0, 0, 0], ["Cr", "4h", 0, 0.2522, 0.5], ["Cr", "4i", 0.2769, 0, 0.9871], ["O", "4i", 0.1163, 0, 0.3294], ["O", "4i", 0.3983, 0, 0.6741], ["O", "8j", 0.1323, 0.2323, 0.8375]], "relaxed_in": "r²SCAN+U (U = 1 eV on Cr)", "before_relaxation": {"source": "a guess, made by putting other elements into another crystal's structure, and relaxing or resizing it with learned potentials", "space_group": "C2/m", "cell": {"a": 10.117, "b": 5.618, "c": 4.855, "beta": 107.62}, "sites": [["Cr", "2a", 0, 0, 0], ["Cr", "4h", 0, 0.2616, 0.5], ["Cr", "4i", 0.2787, 0, 0.8615], ["O", "4i", 0.1059, 0, 0.4102], ["O", "4i", 0.391, 0, 0.6146], ["O", "8j", 0.1232, 0.2353, 0.8981]]}}, "notes_on_the_results": {"notes": ["DFT reaches this structure both by itself and after a learned potential has taken the relaxation's first steps. No distortion of lower symmetry was looked for, except any that an order of spins or orbitals brings, so the crystal may be unstable against one.", "The crystal's relaxation moved far from the starting structure.", "Through its 6 O, Cr1 shares faces with 2 Cr, edges with 4 Cr, and corners with 4 Cr (Cr–O–Cr 130°). Through its 6 O, Cr2 shares edges with 4 Cr, and corners with 8 Cr (Cr–O–Cr 124 to 136°). Through its 6 O, Cr3 shares a face with 1 Cr, edges with 2 Cr, and corners with 10 Cr (Cr–O–Cr 124 to 136°).", "Occupations of the d shells' natural orbitals, out of 1 for each spin, with U = 1 eV on Cr: Cr1, majority 0.98, 0.97, 0.94, 0.34, 0.30 and minority 0.28, 0.26, 0.15, 0.12, 0.10; Cr2, majority 0.97, 0.91 × 2, 0.35, 0.34 and minority 0.27, 0.23, 0.11, 0.10, 0.09; Cr3, majority 0.98, 0.97, 0.88, 0.34, 0.32 and minority 0.24 × 2, 0.12, 0.09 × 2.", "The electrons with a U may settle in several states, and this is the lowest that a search found in this cell.", "The crystal comes out as a metal with its U, which suits insulators: a U favours moments, and an order of charges or orbitals that would open a gap can be missed."]}, "run_times": {"relaxation_and_ground_state": ["The learned potential PET-OMat, first guess at the structure, which DFT may not use (13 atoms): 16 s on 4 vCPUs (AMD EPYC).", "r²SCAN+U single point, 32 runs (13 atoms): from 8 s (150 k-points, light settings) to 31 s (72 k-points, spin-polarised) on 4 vCPUs (AMD EPYC), summing to 9.7 min.", "r²SCAN+U single point, 22 runs (spin-polarised): from 6 s (13 atoms, 6×6×6 k-mesh, light settings) to 22 s (13 atoms, 672 k-points) on 16 vCPUs (AMD EPYC), summing to 5.2 min.", "r²SCAN+U search for the lowest filling of the orbitals, 3 runs (13 atoms, spin-polarised, light settings): from 10 s (3×3×3 k-mesh) to 31 s (24 k-points) on 4 vCPUs (AMD EPYC), summing to 64 s.", "r²SCAN+U relaxation, 6 runs (spin-polarised): from 13 s (13 atoms, 120 k-points, 9 steps) to 59 s (26 atoms, 150 k-points, 6 steps) on 16 vCPUs (AMD EPYC), summing to 2.8 min.", "r²SCAN+U single point with band energies, 2 runs (13 atoms, 672 k-points, spin-polarised): 18 s (bands at 50 k-points) and 33 s (bands at 468 k-points) on 16 vCPUs (AMD EPYC).", "Together these used 3.1 vCPU-hours."]}}